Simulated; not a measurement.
{"formula": "Sr2Au3ZnGe4", "space_group": "P-4m2", "property": "phonon-limited electrical resistivity", "method": {"name": "Harmonic phonons and their coupling to the electrons by linear response in PBEsol, with spin–orbit coupling, and then the Boltzmann equation, whose result our own script scales to the converged plasma energy", "program": "dft", "known_error": "In our tests on 16 heavy metals it gave 0.6 to 1.3 times the measured resistivities, and typically 0.85 times."}, "notes": ["The mesh of phonons stands for a supercell 12 Å wide. The electrons' smearing of 0.4 eV, with which the phonons were calculated, can hide a weak charge-density wave. For the sums over the Fermi surface, the phonons and their coupling were interpolated onto a much denser mesh.", "The resistivity that is given without an axis is the inverse of the conductivity's mean over directions, the mean free path is a mean too, and the plasma energy a root mean square.", "In our tests on 19 superconductors, which were without spin–orbit coupling, λ in PBEsol missed the value inferred from experiment by a factor of 1.4 on average.", "It's in PBEsol since we don't run r²SCAN's linear response with spin–orbit coupling."], "caution": "Some of these results are doubtful; see the notes after them.", "structure": {"cell": {"a": 4.411, "c": 10.875}, "sites": [["Sr", "2g", 0, 0.5, 0.2473], ["Au", "1a", 0, 0, 0], ["Au", "2g", 0, 0.5, 0.6335], ["Zn", "1b", 0.5, 0.5, 0], ["Ge", "1c", 0.5, 0.5, 0.5], ["Ge", "1d", 0, 0, 0.5], ["Ge", "2g", 0, 0.5, 0.8677]], "relaxed_in": "r²SCAN", "starting_structure": "a calculated one from the Alexandria database"}, "values": {"resistivity_300K_microohm_cm": 32, "resistivity_by_axis_300K_microohm_cm": {"a": 26, "c": 64}, "resistivity_rise_300K_percent_per_K": 0.35, "resistivity_77K_microohm_cm": 6.6, "resistivity_of_8nm_wire_along_best_of_three_axes_300K_microohm_cm": 42, "current_weighted_mean_free_path_300K_nm": 6.2, "drude_lifetime_300K_fs": 7.8, "electronic_thermal_conductivity_by_wiedemann_franz_300K_W_per_m_K": 23, "plasma_energy_eV": 4.4, "plasma_energy_by_axis_eV": {"a": 4.9, "c": 3.1}, "root_mean_square_fermi_speed_1e6_m_per_s": 0.65, "states_of_both_spins_at_fermi_level_per_eV_per_atom": 0.37, "electron_phonon_coupling_lambda": 0.59, "transport_electron_phonon_coupling": 0.56, "phonon_energy_below_which_half_of_the_transport_coupling_lies_meV": 8.7, "phonon_energy_below_which_half_of_the_resistivity_at_77K_lies_meV": 7.1}, "ground_state": {"method": "r²SCAN", "program": "dft", "energy_above_hull_meV_per_atom": 13, "magnetic_order": "none"}, "notes_on_the_results": {"notes": ["The values aren't for the structure given, but for the one to which it relaxes again in PBEsol without spin–orbit coupling, where its volume is 2.1% smaller.", "The density of states is averaged over much less than 0.1 eV, and a mean over that range differs from it.", "In μΩ cm, the resistivity is 1207 times the transport coupling, λ_tr, over the square of the plasma energy in eV, times 0.98 for how fully 300 K excites the phonons, and times 0.94 for the rest: the current favours the states that scatter least, and the bands change within kT of the Fermi level. The rise with temperature and the value at 77 K are by Ziman's formula, which at 77 K lay 10 to 80% above the full Boltzmann equation in our tests.", "The wire is a square one along a, the best of three directions at right angles, whose walls scatter every electron diffusely. Wires in other directions may differ: in our two tests on cubic metals, they gave up to 7% more in NiAl, and about twice as much in ReO₃.", "The mean free path isn't scaled to the converged plasma energy, and its convergence with the mesh for the Fermi surface wasn't checked. With an eighth of the points on the mesh for the Fermi surface, the resistivity comes out within 1%, and the wire's differs by under 1%. The full mesh's density of states is within 3% of the converged one. The phonons' own mesh wasn't refined. At q = (0, 0, 0.5), q = (0.5, 0, 0.5) and q = (0.5, 0.5, 0.5) in the reciprocal axes of the cell that is given, where a distortion would double the primitive cell, the phonons are merely interpolated, so an instability there could be missed."]}, "run_times": {"this_property": ["PBEsol single point, 2 runs (10 atoms): 9 s (75 k-points) and 34 s (432 k-points) on 4 vCPUs (Intel Xeon).", "PBEsol relaxation (10 atoms, 196 k-points, 6 steps): 29 s on 4 vCPUs (Intel Xeon).", "PBEsol+SOC DFPT electron–phonon coupling with its ground state, Boltzmann resistivity and Eliashberg equations (10 atoms, 216 k-points, 8-point q-mesh, 4,096-point fine k- and q-mesh): 3.1 h on 60 vCPUs (Intel Xeon).", "Together these used 189 vCPU-hours."]}}